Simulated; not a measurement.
{"formula": "SrCaTeSe", "space_group": "R3m", "property": "point defect", "of": {"defect": "Li on Ca's site"}, "method": {"name": "HSE06 supercell at one k-point, with the atoms held where r²SCAN+rVV10 left them after a search in PBEsol, and corrected for its size", "program": "VASP 6.6.1, with our DFT code for the band gap and the permittivities, and pydefect 0.10.1 for the correction", "known_error": "Only two deep acceptors' levels were checked, which were 0.06 and 0.13 eV deeper than measured; it binds localised holes less deeply than our study in r²SCAN, by up to 2 eV in the widest gaps."}, "notes": ["Charges from +1 to −1 were calculated, in a supercell of 48 atoms whose images lie 11.8 Å apart. There, at one mean-value k-point, away from Γ, VASP relaxed eleven defect structures with PBEsol, and then, with r²SCAN+rVV10, the best at each charge that the defect held. A relaxation stops, often at its first step in the second functional, once it is predicted to gain under 4 meV more in the first or 8 meV in the second, and that gain is counted. One that runs out of steps may have up to 50 meV left. The size correction (after Kumagai and Oba) uses a static permittivity of 10.8 to 10.9 by axis.", "Only the nearest neighbours are listed, so longer bonds may be left out.", "The remaining notes are on the crystal's structure and ground state.", "The gap in r²SCAN+rVV10 is typically 20 to 30% too narrow, by our tests.", "With spin–orbit coupling a gap in r²SCAN+rVV10 is usually too narrow, so it needn't be nearer the real one than the gap without."], "caution": "Some of these results are doubtful; see the notes after them.", "values": {"host_band_gap_eV": 2.41, "stable_charges": [0, -1], "further_charges_may_be_stable": true, "transition_levels": [{"charges": "0/-1", "above_valence_band_eV": null, "below_conduction_band_eV": null}]}, "structure": {"cell": {"a": 4.442, "c": 21.86}, "sites": [["Sr", "3a", 0, 0, 0], ["Ca", "3a", 0, 0, 0.4895], ["Te", "3a", 0, 0, 0.2401], ["Se", "3a", 0, 0, 0.7486]], "relaxed_in": "r²SCAN+rVV10", "starting_structure": "a calculated one from the Alexandria database"}, "ground_state": {"method": "r²SCAN+rVV10", "program": "our DFT code", "energy_above_hull_meV_per_atom": 42, "magnetic_order": "none"}, "notes_on_the_results": {"notes": ["VASP then ran HSE06 on two of the defect's structures and on the perfect cell, with the atoms held. Those are the states that were stable in r²SCAN or might become so, and the hybrid hasn't tested any other charge. The valence-band top is the perfect cell's highest level, moved by r²SCAN's step from its k-point to the true top, and the gap of 2.4 eV is HSE06's by our DFT code. These values leave out spin–orbit coupling, which narrows the ground state's gap by 0.24 eV.", "As the Fermi level rises through the gap, the defect's charge goes from 0 to −1. (0/−1) isn't settled: at a charge of 0, the study in r²SCAN, with self-interaction taken out, traps its hole, and the hybrid binds it less than that study does, and by under 0.6 eV if at all, on a structure from that study. It isn't known whether the defect can turn positive.", "Counting from the valence-band top, the study from r²SCAN+rVV10's energies, in the same gap, has (0/−1) at 0.31 eV. That study's energy at a charge of 0 isn't plain r²SCAN's, whose self-interaction tends to spread a carrier. The trapped hole's energy is taken from its orbital, as calculated in the same structure without that carrier.", "At a charge of −1, it has 3 Te at 2.98 Å and 3 Se at 3.25 to 3.28 Å, where Ca had 3 Se at 3.04 Å and 3 Te at 3.15 Å, and lies 0.3 Å off the site.", "With self-interaction taken out, the study in r²SCAN traps a hole 0.31 eV from the valence-band top, at a charge of 0. Methods can differ by half an eV or more on such a carrier, even on one structure.", "These further numbers aren't settled. A state at a charge of 0 isn't counted, since a carrier is bound less than in r²SCAN with its self-interaction taken out. If it is counted, then by HSE06's own states, at 0 and −1, (0/−1) lies 0.06 eV above the valence-band top.", "No starting structure put a second hole into the first one's distortion, so a state with two may lie lower than any here, which would deepen its level or add one.", "HSE06 often makes so wide a gap too narrow, by a few tenths of an eV or, in the widest, by over 2 eV, so levels may lie further from one edge or both than is given, and one just inside the true gap may be missed."]}, "run_times": {"this_property": ["Our DFT code, r²SCAN single point, 2 runs (4 atoms): 6 s (108 k-points) and 10 s (338 k-points) on 4 vCPUs (AMD EPYC).", "Our DFT code, r²SCAN single point with band energies, 2 runs (4 atoms, 108 k-points): 8 s (bands at 8 k-points) and 13 s (bands at 69 k-points) on 4 vCPUs (AMD EPYC).", "Our DFT code, HSE06 single point (4 atoms, 108 k-points): 14 s on 16 vCPUs (AMD EPYC).", "Our DFT code, r²SCAN single point with band energies (4 atoms, 196 k-points, bands at 4 k-points): 7 s on 4 vCPUs (AMD EPYC).", "Our DFT code, r²SCAN DFPT Γ-point phonons, permittivity and Born charges with their ground state (4 atoms, 108 k-points, further k-points of its own for the field's response): 47 s on 4 vCPUs (AMD EPYC).", "pydefect, finite-size charge corrections, 18 runs: 1 to 4 s each on 4 vCPUs (AMD EPYC), summing to 37 s.", "Its runs, timed or not, include those on the perfect crystal, and the semilocal search for the defect's structures."]}}